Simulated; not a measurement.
{"formula": "Y4ZnGa3", "space_group": "Pmm2", "property": "magnetic ground state among collinear orders", "method": {"name": "r²SCAN", "program": "dft", "known_error": "On metals with no moment on V to Ni or in an f shell in our tests, it told rightly whether a magnet has a net moment or is an antiferromagnet in 4 of 7, gave moments to 7 of 18 that have no magnetic order, and made weak magnets' moments several times too large. Its competing phases and elements may have used any of our builds. Put on one zero, their energies agreed within 0.13 meV per atom in nine of ten, but about one magnetic run in fifty ended in another state."}, "notes": ["The moments are spins alone, and a site's is that within a sphere whose radius is about 0.4 of its atom's shortest bond.", "A label such as Y1 counts that element's sites, in the structure's order.", "The polarisation is averaged over about 0.1 eV."], "caution": "Some of these results are doubtful; see the notes after them.", "values": {"magnetic_order": "ferromagnetic", "kind_of_order_is_decided_in_this_method": true, "net_moment_μB_per_formula_unit": 0.86, "magnetisation_T": 0.052, "site_moments_μB": {"Y1": 0.1, "Y2": 0.06, "Y3": 0.08, "Y4": 0.09, "Ga2": -0.04}, "spin_polarisation_at_fermi_level_percent": 23, "list_of_orders": [{"order": "parallel spins", "energy_meV_per_magnetic_atom": 0}, {"order": "no moments", "energy_meV_per_magnetic_atom": 8.7}]}, "structure": {"cell": {"a": 4.12, "b": 4.222, "c": 10.986}, "sites": [["Y", "1a", 0, 0, 0], ["Y", "1b", 0, 0.5, 0.499], ["Y", "1c", 0.5, 0, 0.2809], ["Y", "1d", 0.5, 0.5, 0.7822], ["Zn", "1a", 0, 0, 0.7117], ["Ga", "1b", 0, 0.5, 0.2131], ["Ga", "1c", 0.5, 0, 0.5639], ["Ga", "1d", 0.5, 0.5, 0.0684]], "relaxed_in": "r²SCAN", "starting_structure": "a calculated one from the Alexandria database"}, "ground_state": {"method": "r²SCAN", "program": "dft", "energy_above_hull_meV_per_atom": 22}, "notes_on_the_results": {"notes": ["By their coarse meshes of k-points, the list's energies can be several meV off.", "Another structure of this formula, one from the Materials Project in space group Imm2, lies 8 meV per atom below the crystal.", "DFT often gives a metal weak moments that the real one lacks, so this one's may not be real.", "This is the lowest state found from nine collinear starts. The list's distances and energies, per Y, are from rougher runs with fewer k-points, on the structure relaxed from parallel spins. With the two compared states relaxed and with the full k-points, the best other state lies 7.0 meV per Y higher."]}}